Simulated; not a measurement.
{"formula": "SrPtIn", "space_group": "Pnma", "property": "electric field gradients and quadrupole couplings", "method": {"name": "r²SCAN", "program": "dft", "known_error": "In our tests on 74 crystals, 83 quadrupole couplings of various elements lay typically 10% from the measured ones, and within 25% four times in five, though small ones can be far off."}, "notes": ["The gradients are for atoms at rest. Vzz is the tensor's principal value of largest size. A coupling is the size of eQVzz/h, for the isotope's tabulated quadrupole moment Q (Stone, IAEA, INDC(NDS)-0833, 2021).", "Spin–orbit coupling is left out, which can move the gradients at and beside Pt and In. In our tests it moved some heavy elements' by next to nothing, and Bi's in Bi₂Se₃ by over half."], "caution": "Some of these results are doubtful; see the notes after them.", "structure": {"cell": {"a": 7.622, "b": 4.531, "c": 8.513}, "sites": [["Sr", "4c", 0.0304, 0.25, 0.1786], ["Pt", "4c", 0.2784, 0.25, 0.8795], ["In", "4c", 0.1463, 0.25, 0.5654]], "relaxed_in": "r²SCAN", "starting_structure": "a calculated one from the Materials Project"}, "values": {"sites": {"Sr": {"Vzz_1e21_V_per_m2": 3.67, "asymmetry": 0.1, "isotope": "87Sr", "quadrupole_coupling_size_MHz": 27.1, "highest_NQR_line_MHz": 4.5}, "Pt": {"Vzz_1e21_V_per_m2": null}, "In": {"Vzz_1e21_V_per_m2": -7.32, "asymmetry": 0.05, "Vzz_axis": "at 54° to its shortest bond (to Pt)", "isotope": "115In", "quadrupole_coupling_size_MHz": 137, "highest_NQR_line_MHz": 22.8}}}, "ground_state": {"method": "r²SCAN", "program": "dft", "energy_above_hull_meV_per_atom": 0, "magnetic_order": "none"}, "notes_on_the_results": {"notes": ["In 10²¹ V/m², Vzz comes out as +19.1 (asymmetry 0.63) at Pt. That isn't given as a value, since it's what is left of large parts that cancel, on which our codes have disagreed.", "By Löwdin's projections, In's p orbital along the axis of Vzz holds 0.78 electrons, and the two across it 0.66 each on average. These counts move charge from anions to cations, so they compare only between sites with like neighbours, and to about 0.03 electron. So small an imbalance says little about the gradient.", "At Sr, a coarser mesh of k-points may change the gradient by up to a quarter, or by 0.04 × 10²¹ V/m² where it is small."]}, "run_times": {"this_property": ["r²SCAN single point with electric field gradients, 2 runs (12 atoms): 7 s (320 k-points) and 20 s (600 k-points) on 16 vCPUs.", "r²SCAN single point (12 atoms, 320 k-points): 12 s on 16 vCPUs (AMD EPYC).", "Together these used 10 vCPU-minutes."]}}